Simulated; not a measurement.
{"material": "Si₀.₅₆₂₅Ge₀.₄₃₇₅/Si₀.₀₃₁₂₅Ge₀.₉₆₈₇₅ on Si₀.₂₅Ge₀.₇₅(001)", "family": "junctions of silicon, germanium and tin", "design": {"substrate": "Si0.25Ge0.75", "face": "001", "first": "Si0.5625Ge0.4375", "second": "Si0.03125Ge0.96875"}, "junction": "Si₀.₅₆₂₅Ge₀.₄₃₇₅/Si₀.₀₃₁₂₅Ge₀.₉₆₈₇₅ on Si₀.₂₅Ge₀.₇₅(001)", "substrate": "Si0.25Ge0.75", "face": "001", "method": "VASP. Each layer is strained to the substrate's lattice and relaxed in r²SCAN+rVV10. Its band edges are HSE06's, plus the shift that spin–orbit coupling gives the valence edge in r²SCAN. A superlattice of the two, relaxed in r²SCAN, lines them up. An alloy's conduction edge is the centre of its lowest unfolded valley. Its valence edge comes from the centre of its cell's three top levels, split again by the standard three-band formula, with its parents' calculated splitting under this strain and the cell's own strength of spin–orbit coupling.", "check_against_measurements": {"summary": "Against 19 measured junctions on (001), the barrier for holes missed by 0.10 eV on average, which passed narrowly. Most were measured by only one laboratory each, 17 have pure silicon as one side, and only three differ in tin, by up to 10%. The four barriers for electrons all join silicon to alloys with at most 35% germanium, so those in germanium-rich or tin alloys are unchecked, as are junctions of germanium with its tin alloys, the (110) face and the gaps.", "properties": {"barrier for holes": {"bar": "met", "least_change_taken_as_resolved": "0.2 eV"}, "barrier for electrons": {"bar": "missed, with only four measured junctions against the six needed, though those were 0.05 eV off on average", "least_change_taken_as_resolved": "0.2 eV"}}}, "limits": "The atoms are at rest and the interfaces abrupt. Each layer is taken as coherent and uniform, whether or not it could be grown so. This method's gaps are mostly too small, by up to about 0.3 eV in cubic III–V compounds, 0.5 in cubic II–VI ones and 0.9 in ZnO, so it can close a narrow gap that is really open. Against the centre of the top levels in cells of 256 atoms, in r²SCAN without spin–orbit coupling, an alloy's valence edge was mostly within 0.04 eV, but up to 0.12 too low in alloys of very unlike anions, whose highest, partly localised level lay up to 0.18 above it. The small cell also mixes the valleys, so the conduction edge can lie 0.3 eV above the cell's lowest level, and is then uncertain by about 0.1.", "definition": "A barrier is the step in energy that a carrier meets in passing from the first layer into the second, as the mean of the superlattice's two interfaces. For electrons it is the second layer's conduction edge less the first's, and for holes the first layer's valence edge less the second's.", "barriers_eV": {"HSE06": {"electrons": 0.357, "holes": -0.345}, "HSE06 with spin–orbit coupling": {"electrons": 0.357, "holes": -0.416}}, "alignment_as_calculated": "of type II, with electrons in the first layer and holes in the second, whose edges lie 0.38 eV apart", "first_layer": {"material": "Si0.5625Ge0.4375", "cell": "one special quasirandom structure of 32 atoms", "unstrained_a_by_Vegards_law_A": 5.527, "mean_strain_in_plane_percent": 1.25, "strain_along_growth_axis_percent": -1.15, "mean_tensile_stress_in_plane_GPa": 2.2, "mean_bond_lengths_A": {"Ge–Ge": 2.449, "Si–Ge": 2.409, "Si–Si": 2.37}, "band_gap_eV": {"HSE06": 0.821, "HSE06 with spin–orbit coupling": 0.798}, "HSE06_valleys_above_conduction_edge_eV": {"Δ": [0.24, 0.24, 0.0], "X": [0.34, 0.34, 0.17], "L": [0.57, 0.57, 0.58, 0.56], "Γ": [1.6]}, "splitting_of_top_two_valence_bands_from_its_parents_under_this_strain_eV": 0.132, "small_cells_own_highest_level_above_the_valence_edge_eV": -0.005, "structure_before_relaxing": {"cell_A": [[7.914, 0.0, 0.0], [0.0, 7.914, 0.0], [0.0, 0.0, 10.926]], "symbols": ["Si", "Si", "Ge", "Si", "Si", "Si", "Ge", "Si", "Ge", "Si", "Si", "Si", "Ge", "Ge", "Si", "Ge", "Si", "Si", "Si", "Si", "Si", "Ge", "Si", "Ge", "Ge", "Ge", "Si", "Ge", "Ge", "Ge", "Si", "Ge"], "positions_A": [[0.0, 0.0, 0.683], [1.978, 0.0, 2.049], [1.978, 1.978, 3.414], [0.0, 1.978, 4.78], [0.0, 0.0, 6.146], [1.978, 0.0, 7.512], [1.978, 1.978, 8.877], [0.0, 1.978, 10.243], [0.0, 3.957, 0.683], [1.978, 3.957, 2.049], [1.978, 5.935, 3.414], [0.0, 5.935, 4.78], [0.0, 3.957, 6.146], [1.978, 3.957, 7.512], [1.978, 5.935, 8.877], [0.0, 5.935, 10.243], [3.957, 0.0, 0.683], [5.935, 0.0, 2.049], [5.935, 1.978, 3.414], [3.957, 1.978, 4.78], [3.957, 0.0, 6.146], [5.935, 0.0, 7.512], [5.935, 1.978, 8.877], [3.957, 1.978, 10.243], [3.957, 3.957, 0.683], [5.935, 3.957, 2.049], [5.935, 5.935, 3.414], [3.957, 5.935, 4.78], [3.957, 3.957, 6.146], [5.935, 3.957, 7.512], [5.935, 5.935, 8.877], [3.957, 5.935, 10.243]]}, "structure_after_relaxing": {"cell_A": [[7.914, 0.0, 0.0], [0.0, 7.914, 0.0], [0.0, 0.0, 10.927]], "symbols": ["Si", "Si", "Ge", "Si", "Si", "Si", "Ge", "Si", "Ge", "Si", "Si", "Si", "Ge", "Ge", "Si", "Ge", "Si", "Si", "Si", "Si", "Si", "Ge", "Si", "Ge", "Ge", "Ge", "Si", "Ge", "Ge", "Ge", "Si", "Ge"], "positions_A": [[-0.007, 0.02, 0.707], [1.971, -0.018, 2.027], [1.978, 1.963, 3.414], [-0.017, 1.942, 4.776], [0.022, -0.006, 6.12], [1.972, -0.016, 7.469], [1.949, 1.935, 8.879], [-0.018, 1.941, 10.261], [0.022, 3.934, 0.682], [1.97, 3.974, 2.078], [1.949, 5.95, 3.386], [0.002, 5.974, 4.747], [-0.009, 3.965, 6.092], [1.97, 3.977, 7.521], [1.978, 5.98, 8.85], [0.002, 5.973, 10.23], [3.962, -0.007, 0.733], [5.942, 0.001, 2.054], [5.936, 1.932, 3.443], [3.974, 1.94, 4.777], [3.936, 0.021, 6.146], [5.944, 0.003, 7.495], [5.965, 1.962, 8.906], [3.976, 1.943, 10.263], [3.935, 3.967, 0.711], [5.944, 3.954, 2.111], [5.964, 5.979, 3.415], [3.953, 5.972, 4.749], [3.965, 3.933, 6.122], [5.945, 3.953, 7.552], [5.936, 5.951, 8.877], [3.954, 5.975, 10.231]]}}, "second_layer": {"material": "Si0.03125Ge0.96875", "cell": "one special quasirandom structure of 32 atoms", "unstrained_a_by_Vegards_law_A": 5.643, "mean_strain_in_plane_percent": -0.83, "strain_along_growth_axis_percent": 0.6, "mean_tensile_stress_in_plane_GPa": -1.3, "mean_bond_lengths_A": {"Ge–Ge": 2.437, "Si–Ge": 2.401}, "band_gap_eV": {"HSE06": 0.833, "HSE06 with spin–orbit coupling": 0.739}, "HSE06_valleys_above_conduction_edge_eV": {"L": [0.0, 0.0, 0.0, 0.0], "Δ": [0.11, 0.11, 0.24], "Γ": [0.23], "X": [0.29, 0.29, 0.4]}, "splitting_of_top_two_valence_bands_from_its_parents_under_this_strain_eV": 0.071, "small_cells_own_highest_level_above_the_valence_edge_eV": -0.002, "structure_before_relaxing": {"cell_A": [[7.914, 0.0, 0.0], [0.0, 7.914, 0.0], [0.0, 0.0, 11.375]], "symbols": ["Si", "Ge", "Ge", "Ge", "Ge", "Ge", "Ge", "Ge", "Ge", "Ge", "Ge", "Ge", "Ge", "Ge", "Ge", "Ge", "Ge", "Ge", "Ge", "Ge", "Ge", "Ge", "Ge", "Ge", "Ge", "Ge", "Ge", "Ge", "Ge", "Ge", "Ge", "Ge"], "positions_A": [[0.0, 0.0, 0.711], [1.978, 0.0, 2.133], [1.978, 1.978, 3.555], [0.0, 1.978, 4.977], [0.0, 0.0, 6.398], [1.978, 0.0, 7.82], [1.978, 1.978, 9.242], [0.0, 1.978, 10.664], [0.0, 3.957, 0.711], [1.978, 3.957, 2.133], [1.978, 5.935, 3.555], [0.0, 5.935, 4.977], [0.0, 3.957, 6.398], [1.978, 3.957, 7.82], [1.978, 5.935, 9.242], [0.0, 5.935, 10.664], [3.957, 0.0, 0.711], [5.935, 0.0, 2.133], [5.935, 1.978, 3.555], [3.957, 1.978, 4.977], [3.957, 0.0, 6.398], [5.935, 0.0, 7.82], [5.935, 1.978, 9.242], [3.957, 1.978, 10.664], [3.957, 3.957, 0.711], [5.935, 3.957, 2.133], [5.935, 5.935, 3.555], [3.957, 5.935, 4.977], [3.957, 3.957, 6.398], [5.935, 3.957, 7.82], [5.935, 5.935, 9.242], [3.957, 5.935, 10.664]]}, "structure_after_relaxing": {"cell_A": [[7.914, 0.0, 0.0], [0.0, 7.914, 0.0], [0.0, 0.0, 11.354]], "symbols": ["Si", "Ge", "Ge", "Ge", "Ge", "Ge", "Ge", "Ge", "Ge", "Ge", "Ge", "Ge", "Ge", "Ge", "Ge", "Ge", "Ge", "Ge", "Ge", "Ge", "Ge", "Ge", "Ge", "Ge", "Ge", "Ge", "Ge", "Ge", "Ge", "Ge", "Ge", "Ge"], "positions_A": [[0.0, 0.0, 0.71], [1.952, 0.0, 2.107], [1.975, 1.974, 3.543], [-0.0, 1.978, 4.967], [-0.0, -0.0, 6.387], [1.978, 0.0, 7.806], [1.974, 1.975, 9.231], [0.0, 1.952, 10.667], [-0.0, 3.957, 0.711], [1.978, 3.957, 2.13], [1.975, 5.94, 3.543], [0.0, 5.936, 4.967], [0.0, 3.957, 6.386], [1.973, 3.957, 7.811], [1.974, 5.939, 9.231], [0.0, 5.962, 10.667], [3.957, -0.0, 0.709], [5.962, 0.0, 2.107], [5.939, 1.974, 3.543], [3.957, 1.973, 4.962], [3.957, 0.0, 6.388], [5.936, 0.0, 7.806], [5.94, 1.975, 9.231], [3.957, 1.978, 10.643], [3.957, 3.957, 0.71], [5.936, 3.957, 2.13], [5.939, 5.94, 3.543], [3.957, 5.941, 4.962], [3.957, 3.957, 6.387], [5.941, 3.957, 7.811], [5.94, 5.939, 9.231], [3.957, 5.936, 10.643]]}}, "superlattice_before_relaxing": {"cell_A": [[7.914, 0.0, 0.0], [0.0, 7.914, 0.0], [0.0, 0.0, 33.421]], "symbols": ["Si", "Si", "Ge", "Si", "Si", "Si", "Ge", "Si", "Ge", "Si", "Si", "Si", "Ge", "Ge", "Si", "Ge", "Si", "Si", "Si", "Si", "Si", "Ge", "Si", "Ge", "Ge", "Ge", "Si", "Ge", "Ge", "Ge", "Si", "Ge", "Si", "Si", "Ge", "Si", "Ge", "Si", "Si", "Si", "Si", "Si", "Si", "Si", "Ge", "Ge", "Si", "Ge", "Si", "Ge", "Ge", "Ge", "Ge", "Ge", "Ge", "Ge", "Ge", "Ge", "Ge", "Ge", "Ge", "Ge", "Ge", "Ge", "Ge", "Ge", "Ge", "Ge", "Ge", "Ge", "Ge", "Ge", "Ge", "Ge", "Ge", "Ge", "Ge", "Ge", "Ge", "Ge", "Si", "Ge", "Ge", "Ge", "Ge", "Ge", "Ge", "Ge", "Ge", "Ge", "Ge", "Ge", "Ge", "Ge", "Ge", "Ge"], "positions_A": [[7.907, 0.02, 0.707], [1.971, 7.896, 2.027], [1.978, 1.963, 3.414], [7.897, 1.942, 4.776], [0.022, 7.908, 6.12], [1.972, 7.898, 7.469], [1.949, 1.935, 8.879], [7.896, 1.941, 10.261], [0.022, 3.934, 0.682], [1.97, 3.974, 2.078], [1.949, 5.95, 3.386], [0.002, 5.974, 4.747], [7.905, 3.965, 6.092], [1.97, 3.977, 7.521], [1.978, 5.98, 8.85], [0.002, 5.973, 10.23], [3.962, 7.906, 0.733], [5.942, 0.001, 2.054], [5.936, 1.932, 3.443], [3.974, 1.94, 4.777], [3.936, 0.021, 6.146], [5.944, 0.003, 7.495], [5.965, 1.962, 8.906], [3.976, 1.943, 10.263], [3.935, 3.967, 0.711], [5.944, 3.954, 2.111], [5.964, 5.979, 3.415], [3.953, 5.972, 4.749], [3.965, 3.933, 6.122], [5.945, 3.953, 7.552], [5.936, 5.951, 8.877], [3.954, 5.975, 10.231], [7.907, 0.02, 11.634], [1.971, 7.896, 12.953], [1.978, 1.963, 14.341], [7.897, 1.942, 15.702], [0.022, 3.934, 11.608], [1.97, 3.974, 13.005], [1.949, 5.95, 14.313], [0.002, 5.974, 15.674], [3.962, 7.906, 11.659], [5.942, 0.001, 12.981], [5.936, 1.932, 14.37], [3.974, 1.94, 15.704], [3.935, 3.967, 11.638], [5.944, 3.954, 13.037], [5.964, 5.979, 14.342], [3.953, 5.972, 15.675], [0.0, 0.0, 17.099], [1.952, 0.0, 18.496], [1.975, 1.974, 19.932], [-0.0, 1.978, 21.357], [7.914, 7.914, 22.776], [1.978, 0.0, 24.196], [1.974, 1.975, 25.62], [-0.0, 1.952, 27.057], [7.914, 3.957, 17.1], [1.978, 3.957, 18.52], [1.975, 5.94, 19.932], [-0.0, 5.936, 21.357], [0.0, 3.957, 22.775], [1.973, 3.957, 24.201], [1.974, 5.939, 25.62], [-0.0, 5.962, 27.057], [3.957, 0.0, 17.098], [5.962, 0.0, 18.496], [5.939, 1.974, 19.932], [3.957, 1.973, 21.352], [3.957, 0.0, 22.777], [5.936, 0.0, 24.196], [5.94, 1.975, 25.62], [3.957, 1.978, 27.033], [3.957, 3.957, 17.099], [5.936, 3.957, 18.52], [5.939, 5.94, 19.932], [3.957, 5.941, 21.352], [3.957, 3.957, 22.776], [5.941, 3.957, 24.201], [5.94, 5.939, 25.62], [3.957, 5.936, 27.033], [0.0, 0.0, 28.454], [1.952, 0.0, 29.85], [1.975, 1.974, 31.287], [-0.0, 1.978, 32.711], [7.914, 3.957, 28.454], [1.978, 3.957, 29.874], [1.975, 5.94, 31.287], [-0.0, 5.936, 32.711], [3.957, 0.0, 28.453], [5.962, 0.0, 29.85], [5.939, 1.974, 31.287], [3.957, 1.973, 32.706], [3.957, 3.957, 28.454], [5.936, 3.957, 29.874], [5.939, 5.94, 31.287], [3.957, 5.941, 32.706]]}, "superlattice_after_relaxing": {"cell_A": [[7.914, 0.0, 0.0], [0.0, 7.914, 0.0], [0.0, 0.0, 33.421]], "symbols": ["Si", "Si", "Ge", "Si", "Si", "Si", "Ge", "Si", "Ge", "Si", "Si", "Si", "Ge", "Ge", "Si", "Ge", "Si", "Si", "Si", "Si", "Si", "Ge", "Si", "Ge", "Ge", "Ge", "Si", "Ge", "Ge", "Ge", "Si", "Ge", "Si", "Si", "Ge", "Si", "Ge", "Si", "Si", "Si", "Si", "Si", "Si", "Si", "Ge", "Ge", "Si", "Ge", "Si", "Ge", "Ge", "Ge", "Ge", "Ge", "Ge", "Ge", "Ge", "Ge", "Ge", "Ge", "Ge", "Ge", "Ge", "Ge", "Ge", "Ge", "Ge", "Ge", "Ge", "Ge", "Ge", "Ge", "Ge", "Ge", "Ge", "Ge", "Ge", "Ge", "Ge", "Ge", "Si", "Ge", "Ge", "Ge", "Ge", "Ge", "Ge", "Ge", "Ge", "Ge", "Ge", "Ge", "Ge", "Ge", "Ge", "Ge"], "positions_A": [[7.911, 0.002, 0.709], [1.976, 7.892, 2.02], [1.98, 1.96, 3.41], [7.898, 1.941, 4.772], [0.022, 7.907, 6.117], [1.972, 7.896, 7.467], [1.948, 1.932, 8.881], [7.896, 1.938, 10.266], [0.022, 3.952, 0.7], [1.977, 3.977, 2.081], [1.953, 5.952, 3.386], [0.002, 5.975, 4.742], [7.905, 3.965, 6.089], [1.97, 3.977, 7.522], [1.978, 5.981, 8.852], [0.004, 5.976, 10.235], [3.96, 7.91, 0.716], [5.938, 0.004, 2.042], [5.935, 1.928, 3.442], [3.974, 1.938, 4.776], [3.937, 0.02, 6.147], [5.944, 0.003, 7.497], [5.964, 1.96, 8.911], [3.976, 1.941, 10.271], [3.937, 3.963, 0.701], [5.939, 3.951, 2.115], [5.961, 5.983, 3.409], [3.955, 5.973, 4.749], [3.967, 3.932, 6.122], [5.946, 3.953, 7.556], [5.936, 5.952, 8.882], [3.953, 5.977, 10.239], [7.906, 0.02, 11.644], [1.969, 7.897, 12.967], [1.973, 1.965, 14.357], [7.893, 1.943, 15.724], [0.024, 3.934, 11.61], [1.964, 3.974, 13.015], [1.939, 5.949, 14.324], [0.005, 5.973, 15.702], [3.963, 7.907, 11.674], [5.944, 0.002, 12.998], [5.941, 1.94, 14.38], [3.978, 1.966, 15.701], [3.933, 3.968, 11.648], [5.949, 3.954, 13.04], [5.973, 5.972, 14.355], [3.951, 5.948, 15.666], [0.002, -0.002, 17.069], [1.945, 0.004, 18.479], [1.971, 1.977, 19.915], [-0.001, 1.979, 21.346], [7.914, 7.913, 22.769], [1.978, 0.0, 24.193], [1.973, 1.975, 25.622], [-0.0, 1.953, 27.062], [7.91, 3.959, 17.053], [1.974, 3.954, 18.486], [1.973, 5.938, 19.909], [0.001, 5.935, 21.343], [-0.0, 3.958, 22.769], [1.974, 3.957, 24.198], [1.973, 5.939, 25.622], [-0.001, 5.961, 27.063], [3.954, 0.02, 17.089], [5.968, -0.002, 18.477], [5.942, 1.976, 19.912], [3.957, 1.975, 21.335], [3.956, 0.0, 22.767], [5.935, -0.0, 24.192], [5.941, 1.976, 25.621], [3.957, 1.98, 27.036], [3.961, 3.939, 17.069], [5.939, 3.959, 18.493], [5.94, 5.939, 19.915], [3.956, 5.939, 21.336], [3.957, 3.957, 22.768], [5.939, 3.957, 24.197], [5.94, 5.939, 25.621], [3.957, 5.934, 27.037], [-0.001, 0.0, 28.456], [1.951, -0.001, 29.849], [1.977, 1.96, 31.298], [0.003, 1.948, 32.727], [7.914, 3.957, 28.468], [1.978, 3.958, 29.895], [1.974, 5.953, 31.301], [-0.002, 5.962, 32.731], [3.958, 0.001, 28.455], [5.963, 0.0, 29.855], [5.936, 1.965, 31.304], [3.953, 1.945, 32.73], [3.956, 3.956, 28.466], [5.935, 3.956, 29.893], [5.94, 5.948, 31.3], [3.959, 5.97, 32.722]]}, "run_times": ["r²SCAN+rVV10 relaxation of a strained layer in VASP, 2 runs (32 atoms): 968 to 2,747 s each on 16 vCPUs (AMD EPYC, Intel Xeon).", "r²SCAN and HSE06 levels of a strained layer in VASP, 2 runs (32 atoms): 1,232 to 2,675 s each on 16 vCPUs (AMD EPYC).", "r²SCAN levels of a strained layer, without and with spin–orbit coupling, in VASP, 2 runs (32 atoms): 733 to 1,064 s each on 16 vCPUs (AMD EPYC, Intel Xeon).", "r²SCAN relaxation of the superlattice in VASP (96 atoms): 880 s on 60 vCPUs (AMD EPYC)."]}